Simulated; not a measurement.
{"series": "Capture at the levels of La_Zr–Ta_Hf in Hf₀.₅Zr₀.₅O₂ in hafnia's polar orthorhombic form, with Hf and Zr in alternate (001) planes", "what_changes": "the charge", "about": "These values are gathered from the members' own records, and the series may have further members that aren't given here. A pair of members is compared in the methods that have both. The methods disagree on it if two put it in opposite orders, each by more than any stated margin, and it's otherwise too close to tell if one is within that margin. Signs are counted likewise. A percentage is null where the mean size is within the margin. Agreement between methods doesn't show that they're right.", "quantities": [{"quantity": "the level above the valence band, in eV", "methods_and_checks": ["DFT, in supercells of 120 to 224 sites, with the screened hybrid HSE06, r²SCAN with 1/ε∞ of exact exchange (DD-r²SCAN), the middle-range hybrid HISS and plain r²SCAN. Each has its own band edges and its own curves, along the line between the two charges' minima. A small v is a vacancy. HSE06's levels passed their lab check, missing 55 measured ones, mostly in Si, Ge and GaN, by 0.13 eV on average (10% of the gap), while HISS's and r²SCAN's failed it. HSE06's differences within a host missed by 0.14 eV, nearly their own mean size, its only three in oxides were about 0.4 eV too shallow, and no gate oxide or silicon nitride was checked."], "members": [{"member": "(+2/+1)", "note": "Its own record has further notes. It's outside the gap in r²SCAN. The search for starts, in HSE06 or r²SCAN, met a state well under its own lowest La_Zr–Ta_Hf(+2), at this charge or another, in which the host had rearranged further or another defect had formed. That state wasn't taken as a start. The search for starts, in HSE06 or r²SCAN, met a state well under its own lowest La_Zr–Ta_Hf(+1), at this charge or another, in which the host had rearranged further or another defect had formed. That state wasn't taken as a start.", "HSE06": 0.43, "DD-r²SCAN": 0.79, "HISS": 0.87, "r²SCAN": -0.18}, {"member": "(+1/0)", "note": "Its own record has further notes. The search for starts, in HSE06 or r²SCAN, met a state well under its own lowest La_Zr–Ta_Hf(+1), at this charge or another, in which the host had rearranged further or another defect had formed. That state wasn't taken as a start.", "HSE06": 0.62, "DD-r²SCAN": 0.99, "HISS": 1.05, "r²SCAN": 0.03}, {"member": "(0/-1)", "HSE06": 4.8, "DD-r²SCAN": 5.13, "HISS": 5.33, "r²SCAN": 4.06}, {"member": "(-1/-2)", "note": "-2 is never the stable charge. Its own record has further notes.", "HSE06": 5.17, "DD-r²SCAN": 5.64, "HISS": 6.03, "r²SCAN": 4.33}, {"member": "(-2/-3)", "note": "-2 is never the stable charge. -3 is never the stable charge. Its own record has further notes.", "HSE06": 5.15, "DD-r²SCAN": 5.53, "HISS": 5.86, "r²SCAN": 4.34}], "agreement": {"margin": 0.03, "all methods": {"on_each_pair's_order": {"agree": 9, "disagree": 0}}, "DD-r²SCAN against HSE06": {"on_each_member's_sign": {"agree": 5, "disagree": 0}, "on_each_pair's_order": {"agree": 9, "disagree": 0}, "mean_difference": 0.382, "mean_absolute_difference_as_percent_of_the_mean_size": 11.8, "mean_absolute_difference_in_changes_between_members_as_percent_of_their_mean_size": 2.1}, "HISS against HSE06": {"on_each_member's_sign": {"agree": 5, "disagree": 0}, "on_each_pair's_order": {"agree": 9, "disagree": 0}, "mean_difference": 0.594, "mean_absolute_difference_as_percent_of_the_mean_size": 18.4, "mean_absolute_difference_in_changes_between_members_as_percent_of_their_mean_size": 8.1}, "r²SCAN against HSE06": {"on_each_pair's_order": {"agree": 9, "disagree": 0}, "mean_difference": -0.718, "mean_absolute_difference_as_percent_of_the_mean_size": 22.2, "mean_absolute_difference_in_changes_between_members_as_percent_of_their_mean_size": 5.0}}}, {"quantity": "the mean of the two charges' relaxation energies, in eV", "methods_and_checks": ["DFT, in supercells of 120 to 224 sites, with the screened hybrid HSE06, r²SCAN with 1/ε∞ of exact exchange (DD-r²SCAN), the middle-range hybrid HISS and plain r²SCAN. Each has its own band edges and its own curves, along the line between the two charges' minima. A small v is a vacancy. These missed their lab check: 20 in HSE06, mostly in GaN, were too large by 0.17 eV on average (53% of their mean), as an offset and not a factor, though changes within a host were good to 28%."], "members": [{"member": "(+2/+1)", "note": "Its own record has further notes. HSE06's, DD-r²SCAN's and r²SCAN's rest on an extended curve.", "HSE06": 1.22, "DD-r²SCAN": 1.26, "HISS": 1.38}, {"member": "(+1/0)", "note": "Its own record has further notes. HSE06's, DD-r²SCAN's and r²SCAN's rest on an extended curve.", "HSE06": 1.34, "DD-r²SCAN": 1.41, "HISS": 1.53}, {"member": "(0/-1)", "note": "r²SCAN's rests on an extended curve.", "HSE06": 0.89, "DD-r²SCAN": 0.95, "HISS": 1.01, "r²SCAN": 0.75}, {"member": "(-1/-2)", "note": "-2 is never the stable charge. Its own record has further notes. r²SCAN's rests on an extended curve.", "HSE06": 1.25, "DD-r²SCAN": 1.32, "HISS": 1.39}, {"member": "(-2/-3)", "note": "-2 is never the stable charge. -3 is never the stable charge. Its own record has further notes. r²SCAN's rests on an extended curve.", "HSE06": 0.91, "DD-r²SCAN": 0.96, "HISS": 0.99, "r²SCAN": 0.84}]}, {"quantity": "the classical barrier to capturing an electron, in eV, where the level is in the gap and the curves give one under 2.5", "methods_and_checks": ["DFT, in supercells of 120 to 224 sites, with the screened hybrid HSE06, r²SCAN with 1/ε∞ of exact exchange (DD-r²SCAN), the middle-range hybrid HISS and plain r²SCAN. Each has its own band edges and its own curves, along the line between the two charges' minima. A small v is a vacancy. These missed their lab check: half of 16 in HSE06 were 0.12 to 2.3 eV where the measured activation energy is under 0.09, so a high one doesn't show that the real capture is slow."], "members": [{"member": "(+2/+1)", "note": "Its own record has further notes. HSE06's rests on an extended curve."}, {"member": "(+1/0)", "note": "Its own record has further notes."}, {"member": "(0/-1)", "note": "DD-r²SCAN's, HISS's and r²SCAN's rest on an extended curve.", "HSE06": 0.0, "DD-r²SCAN": 0.02, "HISS": 0.01, "r²SCAN": 0.03}, {"member": "(-1/-2)", "note": "-2 is never the stable charge. Its own record has further notes. DD-r²SCAN's rests on an extended curve."}, {"member": "(-2/-3)", "note": "-2 is never the stable charge. -3 is never the stable charge. Its own record has further notes.", "HSE06": 0.06, "DD-r²SCAN": 0.01, "HISS": 0.03}]}, {"quantity": "the classical barrier to capturing a hole, in eV, where the level is in the gap and the curves give one under 2.5", "methods_and_checks": ["DFT, in supercells of 120 to 224 sites, with the screened hybrid HSE06, r²SCAN with 1/ε∞ of exact exchange (DD-r²SCAN), the middle-range hybrid HISS and plain r²SCAN. Each has its own band edges and its own curves, along the line between the two charges' minima. A small v is a vacancy. These missed their lab check: half of 16 in HSE06 were 0.12 to 2.3 eV where the measured activation energy is under 0.09, so a high one doesn't show that the real capture is slow."], "members": [{"member": "(+2/+1)", "note": "Its own record has further notes. DD-r²SCAN's rests on an extended curve.", "DD-r²SCAN": 0.03, "HISS": 0.04}, {"member": "(+1/0)", "note": "Its own record has further notes. HSE06's, DD-r²SCAN's and r²SCAN's rest on an extended curve.", "HSE06": 0.07, "DD-r²SCAN": 0.01, "HISS": 0.02}, {"member": "(0/-1)", "note": "HSE06's is over 2.5."}, {"member": "(-1/-2)", "note": "-2 is never the stable charge. Its own record has further notes. HSE06's is over 2.5."}, {"member": "(-2/-3)", "note": "-2 is never the stable charge. -3 is never the stable charge. Its own record has further notes. HSE06's is over 2.5."}]}]}